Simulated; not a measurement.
{"material": "amorphous SiO₂/largely crystalline HfO₂ with an oxide layer of 50% Al and 50% Bi", "family": "dipole layers between amorphous silica and largely crystalline hafnia", "design": {"dopant": "Bi", "codopant": "Al", "share": 50}, "added_cations_1e14_per_cm2": {"Al": 3.63, "Bi": 3.63}, "method": "Learned potentials made this structure. NEP89 quenched the two films, and PET-MAD relaxed them, and then, with every mass set to 25 u, melted the middle of the stack at 5000 K, held it at 3200 K for 4.5 ps, cooled it to 1400 K in 9 ps and then to 100 K, and relaxed it. r²SCAN at 500 eV (PAW, Γ point, dipole correction) then relaxed it for up to 12 steps, towards 0.12 eV/Å. Atoms tagged 0 stayed where the potentials put them, and those tagged 2 moved as one body. The undoped stacks' and crystalline oxides' values were calculated beforehand in the DFT code, with the same PAW files. A threshold shift is the vacuum step of a blank, which is the same stack with a layer of HfO₂, less this stack's.", "check_against_measurements": "This method missed its check: for six elements, differences between mean shifts were 0.32 V off, where 0.25 was allowed and predicting no change gives 0.44. That supports a large change's direction, and not its size. The other quantities are unchecked. Measured with Al alone, in other stacks: +40 mV for each 10¹⁴/cm² (Suarez-Segovia et al., IEEE Electron Device Letters), and +0.12 V for 0.56 nm of its oxide (Zheng et al., IEEE Transactions on Electron Devices, 2022). No measured shift was compared for Bi.", "limits": "There is no silicon channel, gate metal or fixed charge, and the layer was put at the interface by hand. The potentials have no explicit long-range electrostatics. PET-MAD's energies favour large dipoles more than r²SCAN's do, so it probably exaggerates differences between layers. The slab's free faces can set its gap. The melt's height is fixed by an assumed volume for each oxide, which the added thickness mostly repeats.", "note": "This is one small glass. Its step scatters from glass to glass by 0.6 to 1.2 V, depending on the layer, so only the mean of many is a prediction. A state's shares are as the DFT code divides it among the atoms, and another division would give other shares.", "zero_of_the_shifts": "The blank only adds HfO₂ to HfO₂, which should shift nothing, yet its vacuum step lies 0.26 ± 0.05 V from that of the stack with no layer, for an unknown cause. So the zero of these shifts is unsure by about that much, and those from the blank were mostly more negative than the measured ones.", "threshold_shift_of_all_cells_V": {"mean": -0.333, "standard_error": 0.073, "cells": 126, "mean_from_the_stack_with_no_layer": -0.07}, "r2SCAN": {"vacuum_step_hafnia_less_silica_eV": -1.948, "slab_gap_eV": 3.433, "highest_filled_state_shares": {"Si": 0.02, "O": 0.82, "Hf": 0.02, "Al": 0.0, "Bi": 0.14}, "lowest_empty_state_shares": {"Si": 0.01, "O": 0.42, "Hf": 0.05, "Al": 0.01, "Bi": 0.5}, "threshold_shift_V": 0.44, "largest_force_left_eV_per_angstrom": 0.115, "dopants": {"Al": {"effective_coordination_number": 4.17, "oxygen_bond_angstrom": 1.78, "share_of_its_oxygens_on_Si": 0.53, "share_of_its_oxygens_on_Hf": 0.47}, "Bi": {"effective_coordination_number": 3.78, "oxygen_bond_angstrom": 2.209, "share_of_its_oxygens_on_Si": 0.38, "share_of_its_oxygens_on_Hf": 0.62}}, "Si_O_Si_bridges": 42, "oxygens_on_one_Si": 12, "O_O_bonds": 0}, "structure_from_the_learned_potentials": {"cell_angstrom": [10.5, 10.5, 29.0], "elements": "Si O O O O O O Si O Si O O Si O Si Si O O O O O O O Si O Si Si Si O Si O O Si O Si O O O Si Si O O O O O O Si Si O O O O O O Si Si O O O O O Si Si O O O O Si O Si O Si O Hf Hf O Hf Hf Hf O O Hf Hf O O Hf Hf O Hf O O O O O O O Hf O Hf Hf O O O Hf O O O O O O Hf O O Hf O O O Hf O O O Hf O O O Hf O Hf O O O O O O O Hf Hf O Hf Hf O O O O Al Al Bi Al O Bi O O O Bi O O O O Al O Bi O O O", "tags": "00010101010100010110011010101001110000010110100111100011001011001011111012222121222122121121212221111221221122111111122222211221112121211221211111111111111111111111", "positions_angstrom": [[4.192, 7.309, 6.213], [10.113, 2.678, 6.889], [5.676, 0.878, 5.091], [3.361, 3.042, 10.556], [7.445, 2.252, 6.596], [4.427, 4.834, 12.082], [2.158, 2.069, 6.367], [4.46, 9.053, 11.373], [2.629, 6.923, 5.985], [1.871, 0.107, 11.978], [1.363, 6.406, 8.313], [2.395, 6.177, 10.818], [7.486, 5.762, 8.547], [6.693, 7.176, 8.434], [5.198, 10.013, 5.91], [8.465, 0.296, 9.727], [8.448, 8.192, 6.346], [7.788, 5.575, 10.13], [9.05, 7.876, 11.287], [10.499, 6.681, 5.946], [5.989, 3.708, 5.223], [3.031, 9.749, 11.208], [0.8, 8.169, 10.05], [3.377, 1.341, 7.163], [10.271, 7.215, 14.334], [1.363, 6.176, 6.685], [0.962, 7.585, 15.337], [5.959, 2.256, 5.973], [5.367, 10.116, 12.203], [1.162, 3.162, 7.049], [6.44, 9.789, 6.931], [8.555, 5.682, 12.604], [1.116, 6.591, 9.895], [9.804, 10.355, 10.464], [8.837, 1.728, 7.193], [5.156, 6.067, 5.853], [8.263, 9.516, 8.749], [6.666, 4.734, 7.593], [5.213, 7.354, 9.051], [0.598, 3.259, 15.063], [4.788, 8.552, 5.307], [5.707, 2.344, 11.434], [4.802, 6.07, 9.901], [4.737, 2.256, 7.073], [7.375, 0.53, 10.877], [1.644, 3.34, 8.604], [6.424, 5.077, 5.999], [6.346, 0.946, 12.048], [0.648, 8.932, 16.209], [4.102, 2.66, 13.291], [2.348, 0.595, 13.419], [8.926, 6.031, 7.864], [8.643, 1.626, 8.801], [3.774, 10.405, 6.579], [4.378, 3.215, 11.802], [8.925, 6.22, 11.144], [4.245, 7.67, 7.81], [7.83, 5.786, 5.498], [4.325, 7.548, 12.08], [1.404, 4.589, 6.362], [2.45, 7.281, 14.809], [10.281, 8.933, 11.051], [8.938, 6.659, 6.353], [8.978, 0.225, 6.581], [0.668, 9.532, 12.282], [2.813, 1.052, 8.66], [10.364, 5.756, 10.512], [2.264, 2.192, 9.706], [1.518, 1.343, 10.902], [3.938, 6.152, 11.28], [5.159, 8.704, 9.958], [8.029, 9.513, 7.139], [7.208, 7.79, 16.634], [9.525, 1.502, 23.483], [4.277, 9.336, 22.382], [0.778, 7.896, 23.906], [6.026, 1.5, 23.483], [0.749, 2.947, 18.483], [9.525, 6.752, 23.482], [2.367, 9.272, 18.392], [2.527, 8.219, 22.089], [7.775, 9.338, 22.385], [2.526, 6.748, 23.479], [4.245, 9.578, 20.228], [0.773, 5.456, 23.848], [0.776, 4.085, 22.38], [9.558, 5.752, 19.846], [7.771, 5.458, 23.855], [2.333, 0.33, 19.71], [9.349, 9.506, 18.236], [7.777, 2.65, 23.909], [9.55, 1.692, 17.967], [6.026, 2.971, 22.093], [0.606, 9.515, 20.185], [7.777, 7.9, 23.909], [4.275, 7.897, 23.908], [7.774, 4.088, 22.383], [7.777, 1.584, 19.827], [7.626, 8.285, 18.672], [5.886, 0.642, 19.768], [3.326, 6.664, 18.29], [2.526, 2.968, 22.088], [4.274, 2.647, 23.907], [4.283, 8.532, 18.376], [7.771, 0.209, 23.857], [9.514, 0.249, 21.898], [7.627, 2.299, 16.342], [8.584, 5.47, 15.663], [0.778, 2.647, 23.907], [2.521, 0.244, 21.897], [2.517, 5.44, 19.704], [4.353, 8.653, 16.423], [4.37, 4.69, 20.216], [3.945, 2.456, 17.607], [0.788, 4.272, 20.205], [5.568, 6.217, 15.409], [6.876, 4.962, 17.872], [0.776, 9.335, 22.381], [9.525, 8.223, 22.094], [6.021, 0.248, 21.897], [0.773, 0.206, 23.85], [4.276, 4.086, 22.38], [2.522, 5.494, 21.896], [7.785, 9.578, 20.287], [9.28, 6.902, 18.059], [6.026, 6.749, 23.482], [6.02, 5.497, 21.896], [6.199, 5.535, 19.789], [0.663, 1.578, 20.01], [7.872, 6.841, 20.139], [4.276, 0.206, 23.853], [2.173, 2.961, 15.13], [6.027, 8.222, 22.094], [3.997, 1.508, 19.589], [9.514, 5.498, 21.896], [7.762, 3.002, 18.332], [9.465, 0.374, 19.785], [9.526, 2.973, 22.094], [2.526, 1.499, 23.48], [0.541, 8.304, 18.161], [4.276, 5.455, 23.852], [2.086, 1.495, 17.887], [5.771, 7.296, 18.967], [7.749, 4.238, 20.232], [9.906, 5.443, 16.918], [3.147, 1.728, 14.411], [5.791, 8.326, 15.074], [7.042, 5.996, 16.43], [4.404, 1.48, 15.714], [3.371, 5.734, 16.151], [9.491, 4.361, 18.371], [0.32, 3.877, 16.553], [6.079, 9.798, 18.309], [6.018, 2.816, 14.879], [0.124, 4.375, 14.035], [10.296, 1.854, 14.9], [0.857, 6.76, 19.593], [0.845, 6.517, 16.7], [9.495, 5.691, 14.042], [4.686, 3.941, 16.533], [9.076, 0.703, 16.02], [6.876, 1.204, 13.561], [5.875, 2.277, 18.369], [2.541, 3.995, 18.274]]}, "structure_after_r2SCAN": {"cell_angstrom": [10.5, 10.5, 29.0], "elements": "Si O O O O O O Si O Si O O Si O Si Si O O O O O O O Si O Si Si Si O Si O O Si O Si O O O Si Si O O O O O O Si Si O O O O O O Si Si O O O O O Si Si O O O O Si O Si O Si O Hf Hf O Hf Hf Hf O O Hf Hf O O Hf Hf O Hf O O O O O O O Hf O Hf Hf O O O Hf O O O O O O Hf O O Hf O O O Hf O O O Hf O O O Hf O Hf O O O O O O O Hf Hf O Hf Hf O O O O Al Al Bi Al O Bi O O O Bi O O O O Al O Bi O O O", "tags": "00010101010100010110011010101001110000010110100111100011001011001011111012222121222122121121212221111221221122111111122222211221112121211221211111111111111111111111", "positions_angstrom": [[4.192, 7.309, 6.213], [10.113, 2.678, 6.889], [5.676, 0.878, 5.091], [3.408, 3.048, 10.476], [7.445, 2.252, 6.596], [4.44, 4.821, 12.063], [2.158, 2.069, 6.367], [4.457, 9.054, 11.35], [2.629, 6.923, 5.985], [1.866, 0.085, 11.944], [1.363, 6.406, 8.313], [2.395, 6.156, 10.829], [7.486, 5.762, 8.547], [6.693, 7.176, 8.434], [5.198, 10.013, 5.91], [8.49, 0.294, 9.719], [8.448, 8.192, 6.346], [7.777, 5.549, 10.108], [9.037, 7.884, 11.214], [10.499, 6.681, 5.946], [5.989, 3.708, 5.223], [3.027, 9.734, 11.17], [0.83, 8.154, 10.039], [3.377, 1.341, 7.163], [10.189, 7.229, 14.117], [1.363, 6.176, 6.685], [0.865, 7.614, 15.126], [5.959, 2.256, 5.973], [5.367, 10.121, 12.177], [1.162, 3.162, 7.049], [6.44, 9.789, 6.931], [8.453, 5.684, 12.517], [1.125, 6.574, 9.894], [9.865, 10.354, 10.39], [8.837, 1.728, 7.193], [5.156, 6.067, 5.853], [8.263, 9.516, 8.749], [6.666, 4.734, 7.593], [5.213, 7.354, 9.051], [0.519, 3.267, 14.883], [4.788, 8.552, 5.307], [5.74, 2.342, 11.419], [4.799, 6.077, 9.904], [4.737, 2.256, 7.073], [7.441, 0.509, 10.915], [1.644, 3.34, 8.604], [6.424, 5.077, 5.999], [6.367, 0.94, 12.034], [0.524, 8.949, 16.007], [4.04, 2.617, 13.191], [2.351, 0.511, 13.399], [8.926, 6.031, 7.864], [8.643, 1.626, 8.801], [3.774, 10.405, 6.579], [4.392, 3.209, 11.736], [8.905, 6.225, 11.09], [4.245, 7.67, 7.81], [7.83, 5.786, 5.498], [4.33, 7.554, 12.078], [1.404, 4.589, 6.362], [2.353, 7.333, 14.599], [10.29, 8.923, 11.001], [8.938, 6.659, 6.353], [8.978, 0.225, 6.581], [0.655, 9.519, 12.245], [2.813, 1.052, 8.66], [10.361, 5.754, 10.509], [2.271, 2.196, 9.69], [1.546, 1.367, 10.914], [3.941, 6.149, 11.28], [5.171, 8.704, 9.953], [8.029, 9.513, 7.139], [7.106, 7.804, 16.406], [9.379, 1.51, 23.258], [4.132, 9.343, 22.156], [0.633, 7.904, 23.681], [5.88, 1.508, 23.258], [0.631, 2.955, 18.287], [9.379, 6.759, 23.256], [2.249, 9.298, 18.163], [2.381, 8.227, 21.864], [7.629, 9.346, 22.16], [2.381, 6.756, 23.254], [4.116, 9.581, 20.004], [0.627, 5.464, 23.623], [0.63, 4.093, 22.155], [9.427, 5.778, 19.635], [7.625, 5.466, 23.63], [2.219, 0.345, 19.49], [9.212, 9.525, 18.013], [7.631, 2.658, 23.684], [9.431, 1.707, 17.762], [5.881, 2.979, 21.868], [0.473, 9.519, 19.953], [7.632, 7.908, 23.684], [4.13, 7.905, 23.682], [7.629, 4.096, 22.158], [7.665, 1.602, 19.628], [7.498, 8.297, 18.442], [5.778, 0.649, 19.551], [3.195, 6.694, 18.091], [2.38, 2.976, 21.863], [4.128, 2.655, 23.682], [4.16, 8.555, 18.142], [7.626, 0.217, 23.632], [9.368, 0.257, 21.673], [7.522, 2.352, 16.166], [8.498, 5.478, 15.486], [0.633, 2.655, 23.682], [2.376, 0.252, 21.672], [2.381, 5.46, 19.487], [4.245, 8.593, 16.188], [4.233, 4.705, 19.99], [3.839, 2.514, 17.446], [0.654, 4.286, 19.996], [5.478, 6.231, 15.177], [6.778, 4.994, 17.661], [0.631, 9.343, 22.156], [9.379, 8.231, 21.868], [5.876, 0.256, 21.672], [0.627, 0.214, 23.625], [4.13, 4.094, 22.155], [2.377, 5.502, 21.671], [7.635, 9.596, 20.059], [9.167, 6.919, 17.852], [5.881, 6.756, 23.257], [5.874, 5.505, 21.67], [6.062, 5.557, 19.562], [0.536, 1.581, 19.808], [7.731, 6.857, 19.915], [4.131, 0.214, 23.628], [2.091, 2.958, 14.994], [5.881, 8.23, 21.869], [3.881, 1.522, 19.41], [9.368, 5.506, 21.671], [7.651, 3.028, 18.148], [9.337, 0.385, 19.564], [9.38, 2.981, 21.868], [2.38, 1.507, 23.255], [0.418, 8.332, 17.949], [4.13, 5.463, 23.627], [1.984, 1.518, 17.696], [5.64, 7.309, 18.726], [7.61, 4.258, 20.016], [9.806, 5.459, 16.735], [3.088, 1.716, 14.334], [5.695, 8.337, 14.83], [6.943, 6.011, 16.214], [4.347, 1.507, 15.618], [3.271, 5.794, 15.938], [9.38, 4.381, 18.175], [0.2, 3.878, 16.365], [5.95, 9.825, 18.072], [5.923, 2.876, 14.753], [0.087, 4.399, 13.854], [10.201, 1.873, 14.686], [0.728, 6.774, 19.374], [0.742, 6.532, 16.482], [9.431, 5.689, 13.906], [4.583, 3.993, 16.365], [8.933, 0.752, 15.79], [6.866, 1.203, 13.557], [5.763, 2.318, 18.199], [2.404, 4.028, 18.065]]}, "run_times": ["melt and quench of 2 cells with the learned potential PET-MAD, 64 runs (164 atoms): 3,528 to 5,524 s each on 4 vCPUs (AMD EPYC).", "r²SCAN relaxation, 128 runs (164 atoms): 132 to 892 s each on 16 vCPUs (AMD EPYC, Intel Xeon).", "HSE06 single point, 4 runs (164 atoms): 434 to 742 s each on 16 vCPUs (AMD EPYC, Intel Xeon)."]}